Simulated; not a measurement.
{"material": "amorphous Sb₄₂As₁₁Se₄₇", "nominal_atomic_percent": {"As": 11.0, "Sb": 42.0, "Se": 47.0}, "how_its_cells_were_made": "A learned potential (a NEP) cooled 6 melts of about 100 atoms (starting temperature 1200 K) at 0.7 K/ps, under 0.3 GPa, and another, PET-MAD, annealed them. VASP, in r²SCAN+rVV10 without spin, then relaxed each glass's atoms and volume at 0 K. The melts were cooled under a load, which was chosen to bring six trial glasses near their measured densities. So fast a quench leaves more disorder than a real glass has, and the composition may really crystallise or unmix.", "cell": "Number 4 of 6. One cell's values scatter about the glass's.", "atoms_in_the_cell": {"As": 11, "Sb": 43, "Se": 48}, "structure": {"method": "A learned potential's quench, last relaxed in r²SCAN+rVV10 by our DFT code.", "cubic_cell_side_angstrom": 14.579, "positions_angstrom": {"As": [[11.43, 11.74, 0.23], [3.49, 8.34, 11.11], [12.47, 8.97, 2.24], [9.75, 10.08, 14.01], [10.61, 0.53, 5.05], [4.44, 13.47, 2.52], [4.42, 14.3, 4.89], [6.51, 0.64, 12.34], [5.77, 7.86, 10.27], [6.07, 2.78, 6.5], [5.89, 0.64, 1.63]], "Sb": [[4.19, 8.01, 0.76], [6.89, 8.54, 4.96], [11.24, 12.78, 7.07], [6.98, 9.33, 12.15], [11.56, 13.17, 12.52], [13.68, 11.3, 10.03], [13.41, 6.43, 2.51], [13.07, 2.34, 13.28], [2.44, 0.79, 11.49], [10.24, 2.35, 6.95], [5.34, 10.12, 8.81], [7.24, 2.29, 3.35], [10.92, 0.66, 2.25], [4.43, 4.31, 2.06], [1.15, 4.4, 9.1], [0.31, 0.44, 4.05], [6.35, 11.58, 2.67], [14.42, 13.6, 0.64], [7.3, 5.13, 6.86], [9.79, 8.99, 1.95], [7.73, 5.92, 0.51], [8.06, 14.54, 4.93], [1.11, 8.69, 3.25], [1.69, 5.19, 2.11], [5.95, 2.09, 9.07], [8.84, 0.7, 10.95], [14.18, 7.8, 8.41], [6.38, 5.11, 11.46], [11.88, 4.2, 3.58], [9.34, 9.77, 10.38], [11.87, 5.27, 10.7], [4.25, 2.18, 0.14], [13.36, 9.95, 14.36], [3.73, 4.06, 6.1], [13.01, 3.05, 7.34], [3.38, 11.94, 11.45], [14.37, 13.87, 8.81], [9.26, 8.99, 6.74], [3.23, 10.82, 5.77], [12.3, 9.79, 4.89], [2.38, 6.14, 12.31], [7.72, 14.04, 14.47], [13.42, 6.0, 14.18]], "Se": [[9.32, 7.54, 8.91], [3.33, 4.41, 10.58], [11.76, 14.37, 9.08], [1.48, 7.34, 0.53], [6.53, 2.83, 13.44], [11.94, 10.44, 8.31], [3.27, 13.8, 9.56], [7.47, 0.01, 8.8], [9.4, 4.34, 5.52], [10.95, 8.7, 12.48], [5.39, 12.3, 5.92], [13.91, 4.17, 5.18], [0.0, 14.57, 11.59], [11.44, 4.3, 13.85], [6.42, 11.79, 0.05], [9.07, 12.75, 11.82], [9.18, 2.57, 1.7], [12.01, 5.34, 8.08], [1.08, 9.83, 9.26], [12.8, 2.87, 10.7], [0.13, 9.25, 5.67], [2.17, 13.7, 5.54], [1.65, 0.52, 1.75], [4.79, 8.61, 6.51], [6.0, 11.69, 11.14], [0.62, 4.1, 13.97], [0.94, 11.28, 0.26], [7.71, 10.87, 8.14], [6.91, 8.25, 1.11], [3.7, 9.51, 13.21], [13.65, 12.93, 6.28], [8.4, 6.29, 12.56], [4.6, 5.86, 13.88], [3.17, 10.49, 3.23], [11.19, 7.52, 5.27], [6.6, 6.02, 4.48], [7.93, 3.69, 9.84], [13.49, 13.07, 3.0], [2.24, 2.53, 7.55], [2.7, 6.8, 3.98], [12.97, 2.27, 2.12], [3.24, 2.73, 3.9], [3.37, 13.74, 13.33], [8.66, 12.8, 3.09], [10.07, 6.48, 1.47], [14.1, 6.75, 10.92], [10.77, 0.79, 13.67], [1.74, 6.48, 7.68]]}}, "density": {"method": "The volume that VASP's r²SCAN+rVV10 gave after the learned potential's quench.", "known_error": "It was about 4% under the measured density in 32 chalcogenide glasses and films.", "g_per_cm3": 5.28}, "thermal_conductivity": {"method": "Calculated by the harmonic theory of Allen and Feldman, in r²SCAN+rVV10 without spin, by our plane-wave PAW DFT code. That relaxed the cell's atoms again at its volume, to 0.003 eV/Å, and found its force constants by perturbation theory, at 300 eV and Γ. They were interpolated to 4×4×4 wavevectors, with the long-ranged forces of the Born charges. A mode's diffusivity sums its couplings to the others by the heat flux, and we gave that sum's delta function a Gaussian's standard deviation of 0.32 meV, which is four spacings of the lower half of the modes. The modes have Bose–Einstein statistics, and the structure is frozen at every temperature. Anharmonicity, the long free paths of sound waves, any electrons' heat and a film's interfaces are left out.", "known_error": "It usually reads low, and it failed its check on changes. For about 35 chalcogenide glasses and films at room temperature, it gave a median of about 0.75 of the measured value, and 0.6 to 1.15 for eight in ten. Most bulk selenides read about 0.7, as did Ge₂Sb₂Te₅, the best-measured film, while one laboratory's films and two Te-rich glasses mostly read high. It followed the changes among bulk Ge–Ga–Se glasses, but among like tellurides it did worse than assuming none. Other temperatures are unchecked, and many such glasses soften or crystallise below 600 K.", "at_300_k_w_per_m_k": 0.174, "along_x_y_and_z_at_300_k_w_per_m_k": [0.17, 0.156, 0.197], "by_temperature_w_per_m_k": {"100 K": 0.157, "150 K": 0.167, "200 K": 0.171, "250 K": 0.173, "300 K": 0.174, "400 K": 0.175, "500 K": 0.176, "600 K": 0.176}}, "dielectric_response": {"method": "Perturbation theory in r²SCAN+rVV10 by our DFT code, on one shifted k-point, with the ions' part from the harmonic modes at Γ. One soft mode can dominate that part in a cell.", "known_error": "These weren't checked against measurements, and defect levels in a quenched cell's gap can inflate them. In 99 chalcogenide cells the electronic constant was a median 6% above that of a method in VASP, and the static one 9%. In this cell, the program warned that the k-points may be too few for this response.", "electronic_dielectric_constant": 13.4, "static_dielectric_constant": 28.4, "mean_born_charges_e": {"As": -0.53, "Sb": 2.64, "Se": -2.25}}, "run_times": ["r²SCAN+rVV10 relaxation, perturbation theory with a field and Allen–Feldman sums in our DFT code (102 atoms): 1,150 s on 16 vCPUs (AMD EPYC)."]}